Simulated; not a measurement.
{"formula": "YCo3O6", "space_group": "C2/m", "property": "point defect", "of": {"defect": "interstitial H"}, "method": {"name": "r²SCAN supercell at one k-point, searched from several starting structures in PBEsol, corrected for its size, and set against HSE06's band edges", "program": "VASP 6.6.1, with our DFT code for the band edges and the permittivity, and pydefect 0.10.1 for the correction"}, "notes": ["Charges from +1 to −3 were calculated, in a supercell of 80 atoms whose images lie 9.8 Å apart. There, at one mean-value k-point, away from Γ, VASP relaxed 20 defect structures with PBEsol, and then, with r²SCAN, the best at each charge that the defect held. A relaxation stops, often at its first step in the second functional, once it is predicted to gain under 4 meV more in the first or 8 meV in the second, and that gain is counted. One that runs out of steps may have up to 50 meV left. The size correction (after Kumagai and Oba) uses a static permittivity of 11.2 to 11.6 by axis.", "The remaining notes are on the crystal's structure and ground state.", "The gap in r²SCAN is typically 20 to 30% too narrow, by our tests."], "caution": "Some of these results are doubtful; see the notes after them.", "structure": {"cell": {"a": 4.881, "b": 8.448, "c": 5.452, "beta": 107.28}, "sites": [["Y", "2a", 0, 0, 0], ["Co", "2d", 0, 0.5, 0.5], ["Co", "4h", 0, 0.1682, 0.5], ["O", "4i", 0.2277, 0, 0.6907], ["O", "8j", 0.2319, 0.3345, 0.6928]], "relaxed_in": "r²SCAN", "starting_structure": "a guess, made by putting other elements into another crystal's structure, and relaxing or resizing it with learned potentials"}, "values": {"host_band_gap_eV": 4.17, "stable_charges": null, "transition_levels": [{"charges": "+1/0", "above_valence_band_eV": 2.48, "below_conduction_band_eV": 1.69}, {"charges": "0/-1", "above_valence_band_eV": null, "below_conduction_band_eV": null}], "formation_energy_with_fermi_level_at_valence_band_top_eV": {"+1": -0.37, "0": 2.11, "-1": null}, "formation_energy_with_fermi_level_in_mid_gap_eV": 1.72, "growth_for_these_energies": {"chemical_potentials_from_elements_at_0_K_eV": {"H": -1.32}, "in_equilibrium_with": ["the phases into which the crystal would decompose, in its place", "solid Co₂O₃ (structure by analogy)", "solid YCoO₃ from the Materials Project", "solid Co₃O₄ from the Materials Project", "solid YO(OH) from the Materials Project"]}, "unpaired_electrons": {"+1": 0, "0": 1, "-1": 0}, "capture_of_a_carrier": {"charge_before": 0, "captures": "hole", "zero_phonon_line_eV": 2.48, "relaxation_energy_eV": 0.68, "mean_phonon_energy_meV": 48, "huang_rhys_factor": 14.3, "classical_barrier_to_nonradiative_capture_eV": 1.18, "emission_peak_if_radiative_eV": 1.8, "emission_width_at_300_K_eV": 0.5}}, "ground_state": {"method": "r²SCAN", "program": "our DFT code", "energy_above_hull_meV_per_atom": 5, "magnetic_order": "none"}, "notes_on_the_results": {"notes": ["Aligned by the mean electrostatic potential, HSE06's valence-band top lies 1.58 eV below r²SCAN's, and its conduction-band bottom 0.77 eV above r²SCAN's, whose gap is 1.82 eV with the supercell's settings. Unless it is said below, a deep level stays put while those edges move, so its depth changes by that edge's shift.", "At a charge of +1, it has 1 O at 0.98 Å. At a charge of 0, with one unpaired electron and 81% of the atoms' spin on one Co, it has 1 O at 0.98 Å. At a charge of −2, with three unpaired electrons and 83% of the atoms' spin on three Co, it has 1 O at 0.97 Å, and one O atom has moved 1.1 Å off its site.", "By these energies the crystal can't form from O₂ at 1000 K and 1 bar (−1.10 eV for O), so, of the growths that its competing phases allow, the one that needs the least of that gas is taken, whether or not it is the best. These energies put the crystal 5 meV per atom above its competing phases of other formulas, which is within the functional's error, so it is taken as level with them, which narrows the chemical potentials' range or fixes them. From H₂ gas at 1000 K and 1 bar, whatever else that would form, H⁺ costs −0.97 eV with the Fermi level at the valence-band top.", "At a charge of 0 the defect can capture a hole from the valence-band top, which frees 2.48 eV. The atoms then move, by 1.9 amu^½ Å in mass-weighted distance, and give 0.68 eV to phonons, so the emission peaks at 1.80 eV. Of that relaxation, 0.13 eV is the correction for the cell's size, mostly for the ions' polarisation beyond it. The motion and its forces are only those within the cell. By the forces that set off that motion, the phonons' mean energy is 48 meV, and so the Huang–Rhys factor is 14. That makes the band 0.43 eV wide at half its height in the cold, and 0.50 eV at 300 K. The two states' parabolas cross 1.2 eV up, which is the classical barrier to capture without light. Any error in HSE06's gap passes into these energies. Stiff modes rule the phonons' mean energy, so the Huang–Rhys factor is a lower bound. In our tests in GaN, this method's emission peaks were 0.15 to 0.9 eV too low.", "The closed shell at a charge of −1 came out unstable beside a stable open one, from whose structure it wasn't started. So a lower form or spin of it may have been missed, and its energy and levels aren't settled. A charge more negative than −1 would be unusual for this defect, and isn't counted. Its last electrons may be trapped on the host's atoms beside it. Whether a charge more negative than −1 is stable isn't known, since that turns on an energy that this method can't give.", "These numbers aren't settled, and are only for information. The charges that came out stable are +1, 0 and −2. With the Fermi level at the valence-band top, the formation energy came out at 6.07 eV at a charge of −1, 8.86 eV at −2 and 13.32 eV at −3. Counted from the valence-band top, the runs put the level (0/−2) at 3.38 eV.", "Steam and hydrogen's other gaseous compounds are counted only as solids at 0 K, so in a crystal that hydrogen reduces easily the true formation energy is higher. With the Fermi level less than 0.37 eV above the valence-band top its energy is below zero, so it would form until it had pushed the Fermi level back.", "Its structure at a charge of −1 isn't described here, and may differ by bonds that are broken or made. Each charge's spin was chosen at a k-point that splits degenerate levels, and in PBEsol unless another came close there, so a higher one may be the true one. Only its likeliest places were calculated, so a lower one may have been missed. Only the nearest neighbours are listed, so longer bonds may be left out. The host's Co may turn high-spin beside a defect, which wasn't sought, so lower states may have been missed. HSE06 may make the gap of a non-magnetic compound of Co far too wide, as it does pyrite's by over 1 eV, so levels may lie nearer one edge or both than is given. The edges' error also passes into the formation energies of charged states, and of those with a shallow or localised carrier."], "on_the_method": {"known_error": "This sort of defect wasn't checked systematically, but donors' levels deeper than 0.1 eV were 0.4 eV from measured ones on average, and anion vacancies' 0.6 eV; formation energies were 0.5 eV off for Schottky and Frenkel pairs, nearly all in halides, and a like calculation of neutral oxygen vacancies was 0.8 eV off."}}, "run_times": {"this_property": ["Our DFT code, r²SCAN single point (10 atoms, 100 k-points): 6 s on 4 vCPUs (Intel Xeon).", "Our DFT code, HSE06 single point with band energies (10 atoms, 100 k-points, bands at 9 k-points): 79 s on 16 vCPUs (Intel Xeon).", "Our DFT code, r²SCAN single point with band energies (10 atoms, 180 k-points, bands at 4 k-points): 9 s on 4 vCPUs (Intel Xeon).", "Our DFT code, r²SCAN DFPT Γ-point phonons, permittivity and Born charges with their ground state (10 atoms, 180 k-points, further k-points of its own for the field's response): 33 s on 16 vCPUs (Intel Xeon).", "pydefect, finite-size charge corrections, 25 runs: 1 to 3 s each on 4 vCPUs (AMD EPYC), summing to 53 s.", "Its runs, timed or not, include those on the perfect crystal, and any on an element, but not those behind its hull of competing phases."]}}